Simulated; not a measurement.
{"formula": "KSmGeSe4", "space_group": "P2_1", "property": "dielectric response", "method": {"name": "r²SCAN perturbation theory for the field, and r²SCAN+rVV10 finite displacements for the vibrations, at 0 K", "program": "our DFT code", "known_error": "In our tests against measurements, in r²SCAN, electronic permittivities of main-group and closed-shell compounds were typically 4% too high (65 crystals), and static ones under 20 were 4% off (85, mostly measured at room temperature), but no tested crystal had 4f in the core without being an oxide."}, "notes": ["The indices and the reflectance, at normal incidence, hold well below the gap and above the vibrations, and the polarisability is by Clausius and Mossotti's relation. A single permittivity is a mean over directions, and the single index and the reflectance follow from the mean electronic permittivity. The principal indices are listed lowest first, and the birefringence is their spread.", "Tensors have x along a and y in the plane of a and b, and a Born tensor is that of the atom at its site's listed position, with a row for each direction of the field. An element's sites are numbered in the structure's order.", "The listed frequencies are harmonic, at Γ and transverse, with each degenerate set given once. Stability away from Γ wasn't calculated.", "The static permittivity is for a cell that keeps its shape, so it leaves out any part from a piezoelectric strain.", "The remaining notes are on the crystal's structure and ground state.", "Sm is calculated as trivalent, with its 4f electrons held in the core, so their moment and levels are left out. Its PAW file is pslibrary's, regenerated with an added f projector that was set by agreement with VASP.", "Sm's empty 4f level may really lie below the conduction band, and narrow the gap.", "The gap in r²SCAN+rVV10 is usually too narrow, unless a real 4f level lies inside it."], "values": {"static_permittivity": 10.1, "electronic_permittivity": 5.42, "ionic_permittivity": 4.68, "refractive_index": 2.33, "principal_refractive_indices": [2.097, 2.417, 2.456], "birefringence": 0.359, "reflectance_below_the_gap": 0.159, "electronic_polarisability_Å3_per_formula_unit": 28.4, "static_permittivity_tensor": [[12.1, 0, -0.08], [0, 11.3, 0], [-0.08, 0, 6.9]], "electronic_permittivity_tensor": [[6.03, 0, -0.06], [0, 5.84, 0], [-0.06, 0, 4.4]], "born_charges_e": [{"site": "K", "mean": 1.38, "tensor": [[1.18, 0.02, 0], [-0.02, 1.17, -0.01], [-0.1, -0.04, 1.79]]}, {"site": "Sm", "mean": 3.4, "tensor": [[4.53, 0.06, -0.24], [-0.04, 3.56, -0.13], [0.12, 0.19, 2.12]]}, {"site": "Ge", "mean": 2.18, "tensor": [[2.78, 0.01, -0.05], [-0.05, 2.35, 0.41], [-0.34, 0.01, 1.41]]}, {"site": "Se1", "mean": -1.79, "tensor": [[-2.27, 0.47, -0.15], [0.43, -1.78, -0.36], [-0.12, -0.14, -1.32]]}, {"site": "Se2", "mean": -1.74, "tensor": [[-2.39, 0.11, 0.18], [0.13, -1.08, 0.07], [0.32, 0.15, -1.76]]}, {"site": "Se3", "mean": -1.71, "tensor": [[-1.89, 0.13, 0.04], [-0.07, -2.1, 0.15], [0.06, 0.06, -1.13]]}, {"site": "Se4", "mean": -1.73, "tensor": [[-1.95, 0.1, 0.21], [-0.08, -2.13, 0.28], [0.07, 0.19, -1.11]]}], "infrared_active_frequencies_cm-1": [53, 58, 61, 65, 66, 71, 72, 73, 81, 83, 88, 91, 99, 99, 101, 103, 110, 112, 113, 123, 126, 127, 129, 132, 142, 144, 153, 157, 157, 165, 176, 219, 221, 270, 272, 291, 296, 303, 305], "permittivity_that_each_adds": [0.03, 0.02, 0.26, 0.2, 0.04, 0.0, 0.37, 0.1, 0.01, 0.0, 0.0, 0.04, 0.02, 0.0, 0.19, 0.04, 0.14, 0.79, 0.02, 0.0, 0.05, 0.2, 0.46, 0.32, 0.05, 0.17, 0.53, 0.02, 0.09, 0.0, 0.06, 0.0, 0.01, 0.16, 0.02, 0.02, 0.06, 0.15, 0.0], "other_optical_frequencies_cm-1": [], "highest_polar_longitudinal_frequency_cm-1": 317}, "structure": {"cell": {"a": 6.784, "b": 6.999, "c": 8.839, "beta": 107.94}, "sites": [["K", "2a", 0.249, 0, 0.4393], ["Sm", "2a", 0.2693, 0.0051, 0.9466], ["Ge", "2a", 0.2804, 0.472, 0.1801], ["Se", "2a", 0.0696, 0.4095, 0.9189], ["Se", "2a", 0.08, 0.4677, 0.3505], ["Se", "2a", 0.4651, 0.7302, 0.7702], ["Se", "2a", 0.4897, 0.7469, 0.2144]], "relaxed_in": "r²SCAN+rVV10", "starting_structure": "a measured one from the Crystallography Open Database"}, "ground_state": {"method": "r²SCAN+rVV10", "program": "our DFT code", "energy_above_hull_meV_per_atom": 0, "magnetic_order_without_4f_moments": "none"}, "notes_on_the_results": {"notes": ["Of the 4.68 that the ions add to the mean permittivity, 0.79 comes from the vibration at 112 cm⁻¹ (kinetic energy 50% Sm, 37% Se and 12% Ge), 0.53 from that at 153 cm⁻¹ (82% Se and 11% Sm) and 0.46 from that at 129 cm⁻¹ (67% K and 31% Se). The lowest vibration that adds 0.1 or more is at 61 cm⁻¹ (77% Se and 22% Sm), and adds 0.26. The polar vibrations' mean frequency, weighted by what each adds and taken over inverse squares, is 103 cm⁻¹.", "The lowest optical vibration's kinetic energy is 81% Se, and the highest one's 63% Ge and 36% Se."]}, "run_times": {"this_property": ["Our DFT code, r²SCAN+rVV10 finite-difference Γ-point phonons with their ground state (14 atoms, 40 k-points): 28 min on 16 vCPUs (Intel Xeon).", "Our DFT code, r²SCAN DFPT permittivity and Born charges with their ground state (14 atoms, 40 k-points, 192-point k-mesh for the field's response in a reduced basis): 11 min on 16 vCPUs (Intel Xeon).", "Together these used 10 vCPU-hours."]}}